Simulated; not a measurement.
{"formula": "Li6NBr3", "space_group": "Ibca", "property": "orbital make-up of the electronic states", "method": {"name": "r²SCAN, with Löwdin's projections of the states", "program": "our DFT code", "known_error": "In our tests on 61 crystals, our DFT code and VASP agreed within 0.05 eV on a centre and 1 point on a share nine times in ten, but another choice of orbitals often changes a share by 10 to 60% of itself, and typically moves a centre by 0.1 eV, or by 0.3 for an early metal's d and 0.7 for a metal's p."}, "notes": ["Our DFT code projects the states on free atoms' orbitals, made orthogonal by Löwdin's method, and our own script averages over energy, so counts and shares are approximate.", "A shell's centre is the mean energy of the middle 80% of its filled states, over all its element's atoms, and its marks are the means around their 10% and 90% points. Its count includes its share of the bonds, so a formally empty shell has one too.", "What a shell has below the lowest energy that is counted, as in the 2s bands of N, O and F, is left out, so its count can be short.", "Energies are from the valence-band top, and states are counted down to −12 eV. A shell may have gaps between its marks, so its centre is a mean and needn't be a level. Weight in a distant band can pull a mark far out, and the centre too.", "The shares of the highest filled and the lowest empty state are means over any states that are degenerate with them. Those within 0.3 eV can differ, since a flatter band nearby can outweigh that state.", "These states are calculated without spin–orbit coupling, which would split Br 4p.", "The remaining notes are on the crystal's structure and ground state.", "The gap in r²SCAN is typically 20 to 30% too narrow, by our tests."], "caution": "Some of these results are doubtful; see the notes after them.", "values": {"filled_shells": {"N 2p": {"electrons_per_atom": 5.0, "centre_eV": -0.17, "lower_mark_eV": -0.3, "upper_mark_eV": -0.1}, "Br 4p": {"electrons_per_atom": 5.7, "centre_eV": -3.51, "lower_mark_eV": -4.4, "upper_mark_eV": -2.7}}, "shares_within_0.3_eV_of_the_valence_band_top_percent": {"N 2p": 83, "Br 4p": 4, "the rest": 14}, "shares_within_0.3_eV_of_the_conduction_band_bottom_percent": {"N 2p": 2, "Br 4p": 2, "the rest": 97}, "shares_of_the_highest_filled_state_percent": {"N 2p": 85, "Br 4p": 3, "the rest": 12}, "shares_of_the_lowest_empty_state_percent": {"the rest": 100}}, "structure": {"cell": {"a": 11.409, "b": 11.508, "c": 22.569}, "sites": [["Li", "16f", 0.0649, 0.1058, 0.0578], ["Li", "16f", 0.1066, 0.1114, 0.4646], ["Li", "16f", 0.1123, 0.0667, 0.9465], ["Li", "16f", 0.1358, 0.142, 0.2191], ["Li", "16f", 0.1462, 0.1792, 0.8067], ["Li", "16f", 0.1839, 0.1442, 0.6934], ["N", "8a", 0, 0, 0], ["N", "8b", 0.25, 0.25, 0.25], ["Br", "8c", 0.4713, 0, 0.25], ["Br", "8d", 0.25, 0.2306, 0], ["Br", "8e", 0, 0.25, 0.1368], ["Br", "8e", 0, 0.25, 0.3857], ["Br", "16f", 0.231, 0.0102, 0.127]], "relaxed_in": "r²SCAN", "starting_structure": "a calculated one from the Materials Project"}, "ground_state": {"method": "r²SCAN", "program": "our DFT code", "energy_above_hull_meV_per_atom": 8, "magnetic_order": "none"}, "notes_on_the_results": {"notes": ["The rest of the states lies in shells that aren't named, such as most elements' outer s, or in no orbital, as between the atoms. At the conduction-band bottom it is so large that the named shells are a poor description. Most metals' empty p shells aren't projected on, so their neighbours' counts and shares take in part of that weight."]}, "run_times": {"this_property": ["Our DFT code, r²SCAN single point with density of states (80 atoms, 3×3×3 k-mesh, 6×6×6 k-mesh for the density of states): 3.6 min on 16 vCPUs (AMD EPYC)."]}}